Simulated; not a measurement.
{"formula": "TbPO4", "space_group": "I4_1/amd", "property": "the electronic and static permittivities, Born charges and optical vibrations at Γ", "method": {"name": "the dielectric response, starting from the crystal as relaxed in PBE+D3", "program": "our DFT code", "run_in": "PBE+D3", "as_run": ["Our DFT code calculated the response to a field and the vibrations at Γ by perturbation theory in PBE+D3, for the relaxed crystal."], "by_quantity": ["birefringence: PBE+D3, of the electrons alone, at long wavelengths; in size", "refractive index: PBE+D3, of the electrons alone, at long wavelengths"], "in_general": "Perturbation theory gives the electronic permittivity and, except in most magnets, the Born charges. Where it can't take the ground state's functional, another stands in. Harmonic vibrations give the ions' part. Against measurements, r²SCAN's electronic permittivity was typically 5% off (HSE06's 2%), at worst 31% high or 66% low, and the top frequency 3%. Across 120 crystals, r²SCAN's static permittivity was typically 4% off below 20, and 21% above. Our DFT code gives the electrons' response and force constants. A repeat uses VASP. Our own scripts take slopes where runs give only forces or Berry phases, impose symmetry and sum rules, find the modes, and apply Gonze and Lee's formulas.", "caveats": ["Our PAW files hold the 4f electrons of Tb in the core, as those of a trivalent ion, so its 4f moments and levels are left out unless a method treats that shell by name."]}, "notes": ["Our DFT code calculated the response to a field and the vibrations at Γ by perturbation theory in PBE+D3, for the relaxed crystal."], "values": {"electronic_permittivity": 3.31, "static_permittivity": 9.0, "refractive_index": 1.821, "birefringence": 0.111, "lowest_optical_vibration_at_Γ_in_cm⁻¹": 106, "highest_vibration_at_Γ_without_the_longitudinal_shift_in_cm⁻¹": 1024, "highest_vibration_at_Γ_with_the_longitudinal_shift_in_cm⁻¹": 1149}, "structure": {"origin_choice": 2, "cell": {"a": 6.943, "c": 6.066}, "sites": [["Tb", "4a", 0, 0.75, 0.125], ["P", "4b", 0, 0.25, 0.375], ["O", "16h", 0, 0.0751, 0.2155]], "relaxed_in": "PBE+D3", "starting_structure": "a measured one from the Crystallography Open Database"}, "notes_on_the_results": {"notes": ["Electronic permittivity ε∞, with the ions held: 3.18 in the plane of a and b and 3.59 along c, with a mean of 3.31. Well below the gap and above the vibrations, the mean gives a refractive index of 1.821, and the birefringence is 0.111, with the higher index for a field along c.", "Born charges in e, as means over directions: Tb +4.00, P +3.74 (principal values +3.37, +3.37 and +4.47), O −1.93 (principal values −2.98, −1.81 and −1.01).", "Static permittivity, with the ions free and the cell held: 8.61 in the plane of a and b and 9.82 along c, with a mean of 9.01. Of the 5.70 that the ions add to the mean, 2.71 comes from the vibration at 193 cm⁻¹ (kinetic energy 50% O, 35% Tb and 15% P), 1.67 from that at 263 cm⁻¹ (54% O and 36% Tb) and 0.55 from that at 957 cm⁻¹ (59% O and 41% P). The polar vibrations' mean frequency, weighted by what each adds and taken over inverse squares, is 238 cm⁻¹.", "Optical vibrations at Γ, without the longitudinal shift, run from 106 to 1024 cm⁻¹, and number 33. The lowest one's kinetic energy is 100% O, and the highest one's 60% O and 40% P. With the field that a long polar wave brings, the highest frequency in any direction is 1149 cm⁻¹, and that vibration's kinetic energy is 53% O and 47% P."]}, "run_times": {"this_calculation": ["Our DFT code, PBE+D3 DFPT Γ-point phonons, permittivity and Born charges with their ground state (12 atoms, 4×4×4 k-mesh): 3.2 min on 4 vCPUs (Intel Xeon)."]}}